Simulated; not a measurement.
{"formula": "Cs2ZnVS4", "space_group": "Fddd", "property": "altermagnetism and spin splitting", "method": {"name": "r²SCAN+rVV10", "program": "dft", "known_error": "Its classing of a given order agreed with a second analysis for all 137 antiferromagnets in our tests, so it is as sure as the calculated order and structure."}, "notes": ["These values belong to the calculated collinear order, which may well not be the real one, and another order would have others.", "The remaining notes are on the crystal's structure and ground state.", "Without a U, the gap in r²SCAN+rVV10 of a compound with moments on an open d shell can be several times too narrow.", "r²SCAN+rVV10 can choose the wrong magnetic order, or give one to a crystal that really has none."], "values": {"is_altermagnet": false, "largest_spin_moment_within_a_sphere_μB": 0.88}, "structure": {"origin_choice": 2, "cell": {"a": 5.713, "b": 13.636, "c": 24.334}, "sites": [["Cs", "16g", 0.125, 0.125, 0.3006], ["Zn", "8a", 0.125, 0.125, 0.125], ["V", "8b", 0.125, 0.125, 0.625], ["S", "32h", 0.1093, 0.2824, 0.8241]], "relaxed_in": "r²SCAN+rVV10", "starting_structure": "a calculated one from the Alexandria database"}, "ground_state": {"method": "r²SCAN+rVV10", "program": "dft", "energy_above_hull_meV_per_atom": 48, "magnetic_order": "antiferromagnetic"}, "notes_on_the_results": {"notes": ["In the calculated order, spins are opposed in all of the V–V pairs at 5.71 Å and in 1/4 at 7.12 Å. The real crystal's pattern can be another.", "It isn't an altermagnet, since a translation takes one spin's atoms to the other's, which makes the two spins' bands the same at every k-point. None of the orders that were searched is one."]}}